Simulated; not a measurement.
{"formula": "Ni4IrPt4", "space_group": "I4/mmm", "property": "plasma frequency and Fermi velocity", "method": {"name": "r²SCAN", "program": "The DFT code and BoltzTraP2 26.3.1", "known_error": "In our tests on 28 metals, its plasma frequencies missed the measured ones by 13% in the median and were mostly too high, most of all in the magnets Fe and FeSn, at 1.7 and 2.6 times the measured."}, "notes": ["BoltzTraP2 interpolated the bands from 430 irreducible k-points. The sums over the Fermi surface are at 300 K, without spin–orbit coupling. The plasma frequency is Drude's, unscreened. All electrons are taken to have one mean free path λ, which isn't calculated. Correlations that make electrons heavier are left out.", "These are the figures of the magnetic order that is given, and can change much with that order.", "The remaining notes are on the crystal's structure and ground state.", "The magnetic orders were compared without spin–orbit coupling, which is strong on Ir, and can change which is lowest.", "r²SCAN can give a metal moments that are too large, or that the real one lacks, and can choose the wrong order."], "structure": {"cell": {"a": 8.036, "c": 3.719}, "sites": [["Ni", "8h", 0.3379, 0.3379, 0], ["Ir", "2a", 0, 0, 0], ["Pt", "8i", 0.3243, 0, 0]], "relaxed_in": "r²SCAN", "starting_structure": "a calculated one from the Alexandria database"}, "values": {"plasma_frequency_eV": 5.25, "rms_fermi_velocity_1e5_m_per_s": 3.95, "resistivity_times_mean_free_path_1e-16_ohm_m2": 8.81, "lowest_plasma_frequency_eV": 5.16, "highest_plasma_frequency_eV": 5.3, "resistivity_times_mean_free_path_along_best_axis_1e-16_ohm_m2": 8.47, "resistivity_times_mean_free_path_along_worst_axis_1e-16_ohm_m2": 8.99, "spin_polarisation_of_current_percent": 38}, "ground_state": {"method": "r²SCAN", "program": "dft", "energy_above_hull_meV_per_atom": 60, "magnetic_order": "ferromagnetic"}, "notes_on_the_results": {"notes": ["The plasma frequency is 5.30 eV in the ab plane and 5.16 along c, with a root mean square of 5.25.", "The resistivity times λ is 8.99 × 10⁻¹⁶ Ω m² in the ab plane and 8.47 along c, with a harmonic mean of 8.81.", "The mean plasma frequency is 4.36 eV for the majority spin and 2.93 eV for the minority spin, which add in squares. In these sums the two spins have 0.19 and 0.71 states per eV and atom, with root-mean-square velocities of 7.07 and 2.49 × 10⁵ m/s. With one relaxation time, the current's spin polarisation is 38%, in favour of the majority spin."]}, "run_times": {"this_property": ["r²SCAN single point with band energies, 5 runs (9 atoms, 1,080 k-points, spin-polarised): from 15 s (bands at 78 k-points) to 33 s (bands at 210 k-points) on 16 vCPUs (AMD EPYC), summing to 2.3 min.", "BoltzTraP2, band interpolation and Boltzmann transport, 3 runs (9 atoms): from 31 s (20 bands, 210 irreducible k-points) to 39 s (19 bands, 78 irreducible k-points) on 4 vCPUs (AMD EPYC), summing to 1.8 min.", "Together these used 44 vCPU-minutes."]}}